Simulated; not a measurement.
{"formula": "CuN3", "space_group": "I4_1/amd", "property": "surface energy and band edges", "of": {"face": "(3 1 0)", "termination": "N, with N at 0.33 Å and Cu2N2 at 0.49 Å beneath it as cut"}, "method": {"name": "r²SCAN+rVV10 on a slab", "program": "dft"}, "notes": ["The cut breaks 16.5 Cu–N (2.49 Å) bonds per nm², for the two new faces together.", "The slab is bare and stoichiometric. A learned potential (PET-OMat) chose its cut and starting positions, from which r²SCAN+rVV10 relaxed it.", "The remaining notes are on the crystal's structure and ground state.", "r²SCAN makes azides too stable beside N₂. So an azide can seem stable though the real one would release energy by giving off N₂."], "caution": "Some of these results are doubtful; see the notes after them.", "structure": {"origin_choice": 2, "cell": {"a": 7.915, "c": 5.811}, "sites": [["Cu", "8c", 0, 0, 0], ["N", "8d", 0, 0, 0.5], ["N", "16h", 0, 0.0653, 0.6824]], "relaxed_in": "r²SCAN+rVV10", "starting_structure": "a calculated one from the Materials Project", "slab": {"atoms": 80, "thickness_A": 12.5, "surface_cell": {"a": 5.81, "b": 12.85, "gamma": 76.9}}}, "values": {"surface_energy_J_per_m2": null, "ionisation_energy_eV": null, "electron_affinity_eV": null}, "ground_state": {"method": "r²SCAN+rVV10", "program": "dft", "energy_above_hull_meV_per_atom": 598, "magnetic_order": "none"}, "notes_on_the_results": {"notes": ["More than 3.5 Å below the face, neighbouring atoms move 0.8 Å against each other as the slab relaxes, so it may no longer be a piece of this crystal. The relaxed slab lies lower in energy than the crystal. So its figures are unreliable, and none is given as a value.", "The remaining notes are on the crystal's structure and ground state.", "The crystal's relaxation began in space group I4_1/a with 16 atoms in the primitive cell, and ended within 0.03 Å of the higher symmetry of space group I4_1/amd.", "The crystal's strongest bonds, judged by their lengths, formed chains before its relaxation, and now form a three-dimensional network.", "At its size, the gap in r²SCAN+rVV10 is typically 20 to 40% too narrow, by our tests, and can be under half the real one."], "on_the_method": {"known_error": "None applies, since it gives no value."}}, "run_times": {"this_property": ["The learned potential PET-OMat, first guess at the structure, which DFT may not use (16 atoms): 9 s on 4 vCPUs (AMD EPYC).", "The learned potential PET-OMat, screening and relaxations of candidate slabs, 3 runs (at most 128 atoms): from 2.6 min (1 face) to 11 min (12 faces) on 16 vCPUs (AMD EPYC), summing to 17 min.", "r²SCAN+rVV10 relaxation in a fixed cell, 7 runs (9 k-points, cell with vacuum): from 14 s (32 atoms, 8 steps) to 2.3 min (80 atoms, 15 steps) on 16 vCPUs, summing to 6.0 min.", "r²SCAN+rVV10 single point, 7 runs (cell with vacuum): from 12 s (48 atoms, 12 k-points) to 36 s (80 atoms, 8 k-points) on 16 vCPUs (AMD EPYC), summing to 2.7 min.", "r²SCAN+rVV10 single point, 6 runs: from 8 s (16 atoms, 80 k-points) to 22 s (48 atoms, 6 k-points, cell with vacuum) on 4 vCPUs (AMD EPYC), summing to 87 s.", "r²SCAN+rVV10 single point with band energies, 2 runs (cell with vacuum): 30 s (48 atoms, 16 k-points, bands at 26 k-points) and 56 s (80 atoms, 12 k-points, bands at 22 k-points) on 16 vCPUs (AMD EPYC).", "r²SCAN+rVV10 single point with band energies, 2 runs (16 atoms, bands at 1 k-point): 6 s (45 k-points) and 8 s (5×5×5 k-mesh) on 4 vCPUs (AMD EPYC).", "HSE06 single point with band energies (16 atoms, 5×5×5 k-mesh, bands at 1 k-point): 21 s on 16 vCPUs (AMD EPYC).", "HSE06 single point, 2 runs (cell with vacuum): 2.8 min (32 atoms, 9 k-points) and 6.6 min (48 atoms, 6 k-points) on 16 vCPUs (AMD EPYC).", "Together these used 10 vCPU-hours.", "These runs were for 5 cuts of its faces together."]}}